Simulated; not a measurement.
{"formula": "LaTaNbRu2", "space_group": "I-4m2", "property": "Mössbauer parameters", "of": {"nucleus": "99Ru"}, "method": {"name": "r²SCAN", "program": "dft", "known_error": "In our tests its isomer shifts missed 11 measured ones by 0.06 mm/s on average, of a range of 1.9."}, "notes": ["The parameters are for atoms at rest. Velocities are for the γ ray of 89.4 keV. The coupling is eQVzz, for the excited level's tabulated quadrupole moment Q of +231 mb (Stone, IAEA, INDC(NDS)-0833, 2021).", "The isomer shift is against Ru metal, from the density at the nucleus by a straight line that is fitted to the measured shifts of 11 sites. Four of those are complex ions, which we calculated in salts of our own choice. We haven't compared this nucleus's calculated couplings with measured ones.", "Spin–orbit coupling is left out, which can move the gradients at and beside Ta. In our tests it moved some heavy elements' by next to nothing, and Bi's in Bi₂Se₃ by over half."], "values": {"sites": {"Ru": {"isomer_shift_mm_per_s": 0.4, "quadrupole_coupling_mm_per_s": -0.75, "Vzz_1e21_V_per_m2": -9.71, "asymmetry": 0.09, "Vzz_axis": "along c (towards a neighbouring Ru)"}}}, "structure": {"cell": {"a": 4.4, "c": 10.779}, "sites": [["La", "2a", 0, 0, 0], ["Ta", "2c", 0, 0.5, 0.25], ["Nb", "2d", 0, 0.5, 0.75], ["Ru", "4e", 0, 0, 0.3748]], "relaxed_in": "r²SCAN", "starting_structure": "a calculated one from the Alexandria database"}, "ground_state": {"method": "r²SCAN", "program": "dft", "energy_above_hull_meV_per_atom": 86, "magnetic_order": "none"}, "notes_on_the_results": {"notes": ["By Löwdin's projections, Ru's d orbitals hold 7.35 electrons, and dxy + dx²−y² − (dxz + dyz)/2 − dz² is −0.06, with z along the axis of Vzz. These counts move charge from anions to cations, so they compare only between sites with like neighbours, and to about 0.03 electron. A positive imbalance makes Vzz more positive, but uneven p orbitals, which aren't counted, often outweigh it."]}, "run_times": {"this_property": ["r²SCAN single point with electric field gradients, 2 runs (5 atoms): 42 s (1,944 k-points) and 81 s (4,000 k-points) on 4 vCPUs (Intel Xeon).", "r²SCAN single point (5 atoms, 864 k-points): 33 s on 4 vCPUs (Intel Xeon).", "Together these used 10 vCPU-minutes."]}}